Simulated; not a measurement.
{"material": "Al0.75Sc0.25N with Zn on 8.33% of the cation sites and Si on 8.33% of the cation sites, stress-free", "series": ["Wurtzites with 4 Zn on cation sites and 4 Si on cation sites, in a cell of 48 formula units, stress-free: the host changes", "Al0.75Sc0.25N with 4 X on cation sites and 4 Si on cation sites, in a cell of 48 formula units, stress-free: the element X changes", "Al0.75Sc0.25N with 4 Zn on cation sites and 4 X on cation sites, in a cell of 48 formula units, stress-free: the element X changes", "Al0.75Sc0.25N with n Zn on cation sites and n Si on cation sites, in a cell of 48 formula units, stress-free: the number n changes"], "method": "Plane-wave PAW DFT in our DFT code, with static nuclei, in a neutral periodic cell of 48 formula units, Al28Sc12Si4Zn4N48. Structures were searched with the learned potential PET-MAD, which also proposed the steps, and relaxed on r²SCAN+rVV10's forces at the k-point (¼, ¼, ¼). Values in r²SCAN, PBEsol and LDA are each relaxed again in that functional, on its own lattice, and HSE06's are single points on the r²SCAN+rVV10 structures. Energies, gaps and charges are taken on four k-points that include Γ, after a search for lower electronic states, which also tries spin in the main method, and in the others if the gap is narrow. A gap is between the last filled and the first empty level there, a defect's included. The smooth cutoff is centred at 570 eV, or 510 eV in HSE06. The cell's size and c/a are free, and it keeps its hexagonal shape. The cations are in one fixed quasi-random arrangement. Coordinations are Hoppe's effective ones, with their weighted bond lengths. The dopants' and vacancies' sites aren't searched again in the reversed state, so it can differ in energy. Uniform reversal is a climbing elastic band on which the columns of atoms along c are held in step. The atoms are otherwise free. A barrier is its top over the starting state. That top wasn't tested for a second unstable direction, so a lower way may lie beside it. The polarisation is half the charge that a reversal moves along c, by Berry phases. Those phases, and the images' and the reversed state's energies, are at (¼, ¼, ¼). The steepest slope is the field along c at which the band's own path would run downhill throughout. Nothing is relaxed in a field, so it only estimates the intrinsic coercive field. Real films switch by nuclei and moving walls, at lower fields. The free path holds no atoms, and its barrier depends on the cell's size. It was searched with PET-MAD, on which its way between the saddles rests. The other methods have only the saddle that is highest in the main one.", "known_errors": ["The checks against measurements give mean differences, for r²SCAN+rVV10 unless another method is named. Our marks were set beforehand. A value's is in brackets, and changes between compositions or stresses have to be within 50% of their size, with 80% going the right way.", "The polarisation, against the remanent one of AlScN, AlBN, AlYN, AlGdN, GaScN and ZnMgO films: 7% off on 15 values (mark 10%); the changes are 37% off; 6 of 6 go the right way. This met our marks.", "The steepest slope of a uniform reversal's energy against its polarisation, in stress-free cells, against alloy films' coercive fields: 4.0 times as large on 9 values (mark 50%). This missed our marks. In clamped AlScN it's 6 times. Films switch by nuclei and moving walls.", "That slope's relative changes, against those of coercive fields: the changes are 39% off; 12 of 14 go the right way. This met our marks.", "Barriers have no measured values. Other dopants weren't checked, nor the effects of vacancies.", "VASP's r²SCAN+rVV10 differs by 1% on 6 barriers (of 228 meV per formula unit on average).", "In undoped crystals, on 24 barriers (of 409 meV per formula unit on average), the differences from the RPA are 3% for r²SCAN+rVV10, 4% for r²SCAN, 8% for PBEsol, 4% for LDA and 2% for HSE06.", "The free path is searched twice, the second time harder, and the lower sound one is kept. ", "Our DFT code warns that the Berry phases' mesh is coarse, but 2×2×4 k-points changed 7 polarisations by 0.2% at most.", "Another quasi-random arrangement of the dopants changed 12 uniform barriers by 4% on average, and 19 meV per formula unit at most."], "starting_state": {"r²SCAN+rVV10": {"a_A": 3.217, "c_A": 5.005, "c_over_a": 1.556, "mean_u": 0.3903, "least_and_most_buckling_of_a_column_A": [0.33, 0.66], "volume_per_cation_site_A3": 22.44, "by_element": {"Al": {"coordination": 3.9, "bond_A": 1.895, "bader_charge_e": 2.5}, "Si": {"coordination": 3.9, "bond_A": 1.778, "bader_charge_e": 3.14}, "Sc": {"coordination": 3.9, "bond_A": 2.075, "bader_charge_e": 1.89}, "Zn": {"coordination": 3.9, "bond_A": 2.039, "bader_charge_e": 1.09}, "N": {"coordination": 3.6, "bond_A": 1.915, "bader_charge_e": -2.28}}}, "gap_eV": {"r²SCAN+rVV10": 2.82, "HSE06": 3.78}}, "uniform_reversal": {"by the layered hexagonal structure": {"motion": "Each buckled layer flattens, and buckles the other way.", "barrier_meV_per_formula_unit": {"r²SCAN+rVV10": 154.7, "r²SCAN": 164.9, "PBEsol": 117.7, "LDA": 112.0, "HSE06": 153.3}, "polarisation_uC_per_cm2": {"r²SCAN+rVV10": 117.6, "r²SCAN": 117.8, "PBEsol": 116.6, "LDA": 117.7}, "steepest_slope_as_a_field_there_and_back_MV_per_cm": {"r²SCAN+rVV10": [19.3, 19.3], "r²SCAN": [20.6, 20.4], "PBEsol": [15.4, 15.4], "LDA": [15.1, 15.2]}, "reversed_state's_energy_meV_per_formula_unit": {"r²SCAN+rVV10": 9.6, "r²SCAN": 9.6, "PBEsol": 8.0, "LDA": 8.0}, "r²SCAN+rVV10": {"anions'_mean_travel_against_the_cations_A": 1.092, "effective_charge_of_an_anion_over_that_travel_e": -3.02, "images": {"charge_switched_uC_per_cm2": [0.0, 7.2, 18.0, 34.2, 58.1, 91.5, 139.6, 162.5, 184.9, 203.7, 217.5, 227.5, 235.1], "energy_meV_per_formula_unit": [0.0, 9.2, 36.7, 79.0, 123.8, 149.4, 154.3, 147.2, 120.6, 80.2, 43.3, 18.7, 9.6], "largest_force_left_eV_per_A": 0.05}}, "top": {"r²SCAN+rVV10": {"a_A": 3.378, "c_A": 4.318, "c_over_a": 1.278, "mean_u": 0.5181, "least_and_most_buckling_of_a_column_A": [-0.1, -0.05], "volume_per_cation_site_A3": 21.33, "by_element": {"Al": {"coordination": 4.3, "bond_A": 1.951, "bader_charge_e": 2.51}, "Si": {"coordination": 4.0, "bond_A": 1.819, "bader_charge_e": 3.12}, "Sc": {"coordination": 4.7, "bond_A": 2.106, "bader_charge_e": 1.88}, "Zn": {"coordination": 4.4, "bond_A": 2.07, "bader_charge_e": 1.13}, "N": {"coordination": 4.2, "bond_A": 1.971, "bader_charge_e": -2.29}}}, "gap_eV": {"r²SCAN+rVV10": 2.08, "HSE06": 3.06}}}}, "lowest_free_path_found": {"search": "PET-MAD relaxed 10 paths, towards 1 reversed state. The one that was kept, by its r²SCAN+rVV10 top, began as the route by the layered hexagonal structure, taken by single columns. It has 19 high summits in PET-MAD, of which r²SCAN+rVV10 refined 2.", "barrier_meV_per_formula_unit": {"r²SCAN+rVV10": 69.1, "r²SCAN": 67.5, "PBEsol": 64.7, "LDA": 66.6, "HSE06": 67.1}, "r²SCAN+rVV10": {"barrier_eV_per_cell": 3.32, "barrier_over_the_lowest_uniform_one": 0.45, "columns_at_the_top": {"under a fifth of the way": 11, "on their way": 1, "over four fifths of the way": 12}}, "top": {"r²SCAN+rVV10": {"a_A": 3.238, "c_A": 4.981, "c_over_a": 1.538, "mean_u": 0.5093, "least_and_most_buckling_of_a_column_A": [-0.65, 0.64], "volume_per_cation_site_A3": 22.62, "by_element": {"Al": {"coordination": 3.9, "bond_A": 1.893, "bader_charge_e": 2.5}, "Si": {"coordination": 3.7, "bond_A": 1.763, "bader_charge_e": 3.12}, "Sc": {"coordination": 4.0, "bond_A": 2.083, "bader_charge_e": 1.89}, "Zn": {"coordination": 3.6, "bond_A": 2.021, "bader_charge_e": 1.09}, "N": {"coordination": 3.6, "bond_A": 1.911, "bader_charge_e": -2.28}}}, "gap_eV": {"r²SCAN+rVV10": 2.54, "HSE06": 3.4}}}, "changes": {"from": "AlN with Sc on 25% of the cation sites, stress-free", "the barrier to uniform reversal by the layered hexagonal structure, in meV per formula unit": {"r²SCAN+rVV10": 37.3, "r²SCAN": 38.1, "PBEsol": 32.3, "LDA": 32.2, "HSE06": 38.0, "methods_agree_on_the_sign": "yes"}, "the barrier on the lowest free path found, in meV per formula unit": {"r²SCAN+rVV10": -6.1, "r²SCAN": -5.7, "PBEsol": -6.7, "LDA": -6.8, "HSE06": -5.2, "methods_agree_on_the_sign": "yes"}, "the polarisation that reverses by the layered hexagonal structure, in μC/cm²": {"r²SCAN+rVV10": 0.7, "r²SCAN": 0.5, "PBEsol": 1.0, "LDA": 1.1, "methods_agree_on_the_sign": "yes"}}, "r²SCAN+rVV10_structure_at_the_top_by_the_layered_hexagonal_structure": {"cell_A": [[10.133, 0.0, 0.0], [0.0, 11.701, 0.0], [0.0, 0.0, 8.636]], "fractional_positions": {"Al": "0.9968 0.0034 0.9624; 0.1565 0.2514 0.9801; 0.9954 0.1627 0.2128; 0.1618 0.4132 0.2074; 0.0018 0.0033 0.4703; 0.9966 0.1706 0.7213; 0.9957 0.4981 0.9752; 0.1607 0.9227 0.2210; 0.9986 0.4977 0.4585; 0.1599 0.7510 0.4663; 0.9944 0.6660 0.7179; 0.1600 0.9200 0.7145; 0.3293 0.1706 0.2160; 0.4965 0.4148 0.2172; 0.5032 0.2552 0.4663; 0.3259 0.4961 0.9696; 0.5073 0.7443 0.9646; 0.5054 0.9181 0.2218; 0.5057 0.7480 0.4707; 0.5101 0.9142 0.7134; 0.8362 0.2491 0.9652; 0.6702 0.1617 0.2319; 0.8356 0.2508 0.4697; 0.6702 0.1642 0.7045; 0.8362 0.7515 0.9698; 0.8398 0.9198 0.2300; 0.6697 0.4995 0.4699; 0.8349 0.9163 0.6999", "Si": "0.1566 0.2512 0.4560; 0.1509 0.4108 0.7270; 0.8405 0.4162 0.7154; 0.6813 0.6710 0.7123", "Sc": "0.1543 0.7519 0.9742; 0.3327 0.9969 0.9702; 0.5067 0.2500 0.9782; 0.3338 0.9987 0.4694; 0.3257 0.1744 0.7224; 0.5078 0.4218 0.7281; 0.3350 0.6678 0.2206; 0.3235 0.4909 0.4690; 0.3300 0.6703 0.7192; 0.6770 0.9953 0.9703; 0.8297 0.4115 0.2156; 0.6742 0.6689 0.2212", "Zn": "0.0002 0.6673 0.2152; 0.6708 0.9973 0.4661; 0.6708 0.5036 0.9732; 0.8466 0.7482 0.4552", "N": "0.0018 0.0063 0.2309; 0.1575 0.2498 0.2278; 0.0100 0.1722 0.4803; 0.1457 0.3978 0.4837; 0.9996 0.0084 0.7222; 0.1476 0.2632 0.7306; 0.9968 0.1681 0.9741; 0.1588 0.4146 0.9732; 0.0079 0.4956 0.2249; 0.1651 0.7622 0.2320; 0.0136 0.6526 0.4973; 0.1565 0.9146 0.4773; 0.9986 0.4841 0.7282; 0.1551 0.7593 0.7235; 0.9872 0.6543 0.9530; 0.1533 0.9261 0.9789; 0.3351 0.0051 0.2273; 0.4989 0.2475 0.2360; 0.3155 0.1892 0.4711; 0.5063 0.4160 0.4810; 0.3334 0.9945 0.7248; 0.5106 0.2462 0.7234; 0.3184 0.1769 0.9845; 0.4922 0.4243 0.9797; 0.3257 0.4830 0.2236; 0.5039 0.7598 0.2312; 0.3338 0.6710 0.4775; 0.5018 0.9062 0.4832; 0.3020 0.4856 0.7315; 0.5235 0.7438 0.7242; 0.3413 0.6595 0.9737; 0.5014 0.9023 0.9729; 0.6682 0.9995 0.2232; 0.8360 0.2375 0.2353; 0.6681 0.1777 0.4752; 0.8372 0.4154 0.4894; 0.6717 0.0018 0.7249; 0.8338 0.2589 0.7186; 0.6826 0.1714 0.9818; 0.8411 0.4089 0.9622; 0.6545 0.4922 0.2441; 0.8408 0.7614 0.2108; 0.6656 0.6620 0.4914; 0.8474 0.9206 0.4756; 0.6972 0.5096 0.7153; 0.8279 0.7506 0.7324; 0.6714 0.6723 0.9624; 0.8510 0.9122 0.9745"}}, "run_times": ["one route's r²SCAN+rVV10 relaxations and elastic bands in our DFT code, with starts and steps from PET-MAD (96 atoms): 500 s on 8 vCPUs (AMD EPYC).", "a search for paths with PET-MAD, and its r²SCAN+rVV10 saddles in our DFT code, 2 runs (96 atoms): 2,287 to 3,509 s each on 16 vCPUs (AMD EPYC, Intel Xeon).", "r²SCAN+rVV10 single points in our DFT code, with a search for lower electronic states and Bader charges (96 atoms): 610 s on 8 vCPUs (AMD EPYC).", "the phases, bands and saddle relaxed again in r²SCAN, in our DFT code, with steps from PET-MAD (96 atoms): 775 s on 8 vCPUs (Intel Xeon).", "r²SCAN single points in our DFT code, with a search for lower electronic states (96 atoms): 363 s on 8 vCPUs (Intel Xeon).", "the phases, bands and saddle relaxed again in PBEsol, in our DFT code, with steps from PET-MAD (96 atoms): 735 s on 8 vCPUs (Intel Xeon).", "PBEsol single points in our DFT code, with a search for lower electronic states (96 atoms): 161 s on 8 vCPUs (Intel Xeon).", "the phases, bands and saddle relaxed again in LDA, in our DFT code, with steps from PET-MAD (96 atoms): 654 s on 8 vCPUs (Intel Xeon).", "LDA single points in our DFT code, with a search for lower electronic states (96 atoms): 93 s on 8 vCPUs (AMD EPYC).", "HSE06 single points in our DFT code, with a search for lower electronic states (96 atoms): 37 s on one H100.", "r²SCAN+rVV10 single points in our DFT code, with a search for lower electronic states and Berry phases (96 atoms): 533 s on 8 vCPUs (AMD EPYC).", "r²SCAN single points in our DFT code, with a search for lower electronic states and Berry phases (96 atoms): 637 s on 8 vCPUs (Intel Xeon).", "PBEsol single points in our DFT code, with a search for lower electronic states and Berry phases (96 atoms): 141 s on 8 vCPUs (AMD EPYC).", "LDA single points in our DFT code, with a search for lower electronic states and Berry phases (96 atoms): 155 s on 8 vCPUs (Intel Xeon)."]}